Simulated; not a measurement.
{"formula": "PbMoBr6", "space_group": "C2/m", "property": "Bader charges", "method": {"name": "r²SCAN+U+rVV10 (U = 2.7 eV on Mo), with Bader's analysis of the density", "program": "our DFT code", "known_error": "In our tests on over 100 crystals, our DFT code's and VASP's mean charges of an element differed by 0.01 e in the median, and by about 0.3 e at most, in perchlorates, where our DFT code's match a calculation with all the electrons."}, "notes": ["A Bader charge is not an oxidation state: in a salt it's usually smaller, and in an alloy it also counts how the atoms share the space.", "Our own script averages the atoms' charges, and gives any maximum of the density on a bond between two like atoms of a non-metal or metalloid to those atoms.", "The values leave out spin–orbit coupling.", "The remaining notes are on the crystal's structure and ground state.", "r²SCAN+U+rVV10 can choose the wrong magnetic order, or give one to a crystal that really has none."], "caution": "The crystal's structure or ground state is in some doubt; see the notes after the results.", "values": {"mean_charges_e": {"Pb": 1.24, "Mo": 1.56, "Br": -0.47}, "mean_basin_volumes_Å3": {"Pb": 23.9, "Mo": 14.9, "Br": 36.1}}, "structure": {"cell": {"a": 6.488, "b": 11.518, "c": 7.198, "beta": 100.13}, "sites": [["Pb", "2a", 0, 0, 0], ["Mo", "2c", 0, 0, 0.5], ["Br", "4i", 0.3269, 0, 0.7688], ["Br", "8j", -0.1629, 0.1568, 0.693]], "relaxed_in": "r²SCAN+U+rVV10 (U = 2.7 eV on Mo)", "starting_structure": "a calculated one from the Alexandria database"}, "ground_state": {"method": "r²SCAN+U+rVV10", "program": "our DFT code", "energy_above_hull_meV_per_atom": 92, "magnetic_order": "antiferromagnetic"}, "notes_on_the_results": {"notes": ["The basins leave out 4% of the cell, where the density is under 0.001 electrons per bohr³.", "The remaining notes are on the crystal's structure and ground state.", "The crystal's relaxation moved far from the starting structure.", "The gap in r²SCAN+U+rVV10 may be too narrow, but a U on Mo or W can also open a gap in a crystal that is really a metal."]}, "run_times": {"this_property": ["Our DFT code, r²SCAN+U+rVV10 single point with Bader charges (16 atoms, 192 k-points, spin-polarised): 94 s on 16 vCPUs (Intel Xeon)."]}}